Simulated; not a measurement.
{"property": "core-level binding energies and their shifts (XPS)", "surface": "bare Cu(111)", "species": "SnF4 (tin tetrafluoride), adsorbed whole. 3 of its F are each bonded to 1 Cu of the surface; 1 of its F is bonded to 2 Cu of the surface.", "structure_from": "r²SCAN+rVV10 in our DFT code relaxed it, after a search with a learned potential. It's the lowest structure found in which the adsorbate stays whole, and its reactions, which may lead lower, weren't searched for. In that functional it lies at -2.66 eV from the clean slab and the free adsorbate.", "series": ["Core levels after adsorption of compounds of Sn on bare Cu(111), changing the ligands", "Core levels after adsorption of the compounds MF4 on bare Cu(111), changing the central atom M", "Core levels after adsorption of SnF4 on the metals, nitrides and oxides that meet in selective deposition, changing the surface"], "slab": "The slab was cut from the bulk crystal, with 4 atomic layers. The lowest 2 are held at the bulk's places. Here its cell has 64 Cu, Sn and 4 F in all, on 0.88 nm², which makes 1.14 of the added species per nm².", "definition": "A binding energy is the energy that takes one electron out of that atom's core shell, with the other electrons relaxed and the nuclei held, as in the main line of an X-ray photoelectron spectrum (XPS). It counts from the Fermi level. For a shift from a gas, the clean face's work function is added. A shift is this line less the other, so that a positive one is a higher binding energy. Its initial-state part is the change in the depth of the shell's Kohn–Sham level without a hole, and its final-state part is the rest, which is negative where the hole is better screened. Satellites, multiplets and vibrations are left out.", "method": "Plane-wave PAW DFT in VASP 6.6.1, in r²SCAN, RPBE and PBEsol, all on that one structure, with a cutoff of 450 eV, real-space projectors, Gaussian smearing of 0.15 eV, a shifted 4×4 mesh, and the Coulomb kernel cut off across the vacuum. The PAW files are Cu, Sn_d and F. Each energy is the difference of two self-consistent total energies, with and without the hole (ΔSCF). The hole is spherical and has no spin, and the rest of the core is frozen. The runs have no spin. The electron goes to the Fermi level. Our own classical correction, for a charge and its mirror image with the calculated dipole, takes out the repulsion of the hole's periodic images. Charges are Bader's, from critic2, and count the hole's own. They're only a rough guide to a shift, since a hole makes its atom's basin swell, and the border between two atoms of one element moves easily. So a species' gain of Bader electrons overstates what the hole draws from the slab, most of all where its atom is bonded to the surface. A bond here is a distance within about 0.4 Å of the sum of two covalent radii.", "scale": "The calculation gives only differences, so each functional is made to match one measured line of each element, which no shift depends on: Sn 3d5/2 at 484.9 eV from the Fermi level in white tin (as given by the X-Ray Data Booklet); F 1s at 694.31 eV in HF gas (as given by Beach, 1985); Cu 2p3/2 at 932.7 eV from the Fermi level in copper (as given by the X-Ray Data Booklet).", "known_errors": "Our lab check was on faces of metals, clean and with atoms or small molecules. r²SCAN missed 19 measured shifts of the substrate's own top atoms by 0.07 eV on average, or 20% of their mean size (RPBE by 0.06 eV and PBEsol by 0.06 eV), and by 0.1 at most, and had the right sign in 15 of the 15 of 0.2 eV or more. It missed 34 binding energies by 0.20 eV on average, or 0.05% (RPBE by 0.26 eV and PBEsol by 0.27 eV), and by 0.7 at most. In a change of those from one species or surface to another it missed by 0.29 eV, or 23% of the changes' mean size. That met our own marks. It had no case like this one, with such a species on this sort of substrate, so these values' errors may be larger. The scale of Sn is set in a metallic crystal, and carries over to other materials less well. On such scales r²SCAN's binding energies of gases were off from measurements by -0.1 to +0.1 eV for Sn, -1.2 to -0.3 eV for Ti, -1.1 to -0.3 eV for Cr, +0.3 to +0.4 eV for Fe and +0.2 to +0.9 eV for Co (at most 0.3%), and no other element was tested. A distance between such a line and another element's has that error too, and shifts between like compounds should be surer. On the molecules by which we chose the PAW files, r²SCAN's shifts differed on average from those of all-electron PySCF, whose whole core relaxes, by 0.03 eV for Sn (1%; 5 molecules; 0.17 eV in the final-state part alone), 0.03 eV for F (3%; 8 molecules; 0.01 eV in the final-state part alone) and 0.09 eV for Cu (16%; 3 molecules; 0.10 eV in the final-state part alone). In tests on Al, Cu or Ru, a line moved by 0.02 eV on average and 0.07 at most with the holes twice as far apart, at the same coverage (6 holes, in PBEsol); by 0.01 eV on average and 0.02 at most with a finer k-mesh (6 holes, in PBEsol); by 0.04 eV on average and 0.14 at most with a cutoff of 600 eV and exact projectors (6 holes, in r²SCAN). At the top of a tall species the holes' distance moved one by 0.11 eV. No thicker slab of a metal was tested. No shift of a surface species from a free molecule was checked against measurements, and such a one also has the error of the face's vacuum level. The lines are for this coverage, and include the field of the species in the other cells. In three PBEsol tests outside metals, a quarter of the coverage moved a line by 0.14 to 0.37 eV, or 14 to 27% of the species' change to the vacuum level. A line also depends on its structure: bonds 0.02 Å shorter moved one molecule's Hf 4f by 0.22 eV.", "doubts_on_the_structure": ["It counts as whole, but has 1 Sn–F bond stretched by over 18%, and so has gone part of the way to a reaction."], "substrate": {"about": "Its own lines are of a hole in a supercell of 64 atoms of the bulk crystal, at the slab's calculated lattice. The scales' crystals have lattices of their own, so even a pure metal's line can differ a little from the one that sets its scale.", "binding_energy_eV": {"Cu 2p3/2": {"r²SCAN": 932.8, "RPBE": 932.81, "PBEsol": 932.81}}, "clean_face's_work_function_eV": {"r²SCAN": 4.85, "RPBE": 4.61, "PBEsol": 4.92}, "work_function_with_the_species_in_r²SCAN_eV": 4.67}, "lines": [{"line": "Sn 3d5/2", "atom": "Sn1", "which_is": "Sn in SnF4, bonded to 4 F", "atoms_like_it_with_itself": 1, "bond_lengths_ang": {"F": [2.1, 2.1, 2.21, 2.22]}, "height_over_the_clean_face's_outermost_heavy_atom_ang": 3.0, "binding_energy_eV": {"r²SCAN": 486.74, "RPBE": 486.55, "PBEsol": 486.46}, "shifts": [{"from": "free SnF4's Sn bonded to 4 F", "eV": {"r²SCAN": -4.53, "RPBE": -4.61, "PBEsol": -4.49}, "initial-state_part_in_r²SCAN_eV": -1.69, "final-state_part_in_r²SCAN_eV": -2.84}], "in_r²SCAN": {"bader_charge_without_and_with_the_hole_e": [1.54, 1.88], "species'_gain_of_bader_electrons_with_the_hole": 0.57, "correction_for_the_hole's_images_already_included_eV": -0.06}}, {"line": "F 1s", "atom": "F2", "which_is": "F in SnF4, bonded to Sn, and to 2 Cu of the surface", "atoms_like_it_with_itself": 1, "bond_lengths_ang": {"Sn": [2.21], "surface Cu": [2.22, 2.26]}, "height_over_the_clean_face's_outermost_heavy_atom_ang": 1.7, "binding_energy_eV": {"r²SCAN": 683.64, "RPBE": 683.57, "PBEsol": 683.64}, "shifts": [{"from": "free SnF4's F bonded to Sn", "eV": {"r²SCAN": -4.43, "RPBE": -4.53, "PBEsol": -4.35}, "initial-state_part_in_r²SCAN_eV": -0.99, "final-state_part_in_r²SCAN_eV": -3.44}], "in_r²SCAN": {"bader_charge_without_and_with_the_hole_e": [-0.77, -0.09], "species'_gain_of_bader_electrons_with_the_hole": 0.37, "correction_for_the_hole's_images_already_included_eV": -0.03}}, {"line": "F 1s", "atom": "F3", "which_is": "F in SnF4, bonded to Sn, and to Cu of the surface", "atoms_like_it_with_itself": 3, "bond_lengths_ang": {"Sn": [2.1], "surface Cu": [2.01]}, "height_over_the_clean_face's_outermost_heavy_atom_ang": 2.0, "binding_energy_eV": {"r²SCAN": 683.65, "RPBE": 683.59, "PBEsol": 683.63}, "shifts": [{"from": "free SnF4's F bonded to Sn", "eV": {"r²SCAN": -4.42, "RPBE": -4.51, "PBEsol": -4.35}, "initial-state_part_in_r²SCAN_eV": -1.41, "final-state_part_in_r²SCAN_eV": -3.01}], "in_r²SCAN": {"bader_charge_without_and_with_the_hole_e": [-0.75, -0.06], "species'_gain_of_bader_electrons_with_the_hole": 0.35, "range_of_the_like_atoms'_initial-state_shifts_from_this_one_eV": [-0.03, 0.34], "correction_for_the_hole's_images_already_included_eV": -0.05}}, {"line": "Cu 2p3/2", "atom": "Cu4", "which_is": "surface Cu bonded to 9 Cu, and to F of the species", "atoms_like_it_with_itself": 5, "bond_lengths_ang": {"Cu": "2.47 to 2.57", "species F": [2.15]}, "height_over_the_clean_face's_outermost_heavy_atom_ang": 0.0, "binding_energy_eV": {"r²SCAN": 932.4, "RPBE": 932.4, "PBEsol": 932.39}, "shifts": [{"from": "the substrate's own line", "eV": {"r²SCAN": -0.4, "RPBE": -0.41, "PBEsol": -0.42}, "initial-state_part_in_r²SCAN_eV": -0.55, "final-state_part_in_r²SCAN_eV": 0.15}], "in_r²SCAN": {"bader_charge_without_and_with_the_hole_e": [0.17, 0.66], "range_of_the_like_atoms'_initial-state_shifts_from_this_one_eV": [-0.05, 0.14], "correction_for_the_hole's_images_already_included_eV": 0.0}}], "agreement_of_the_functionals": {"shifts_whose_sign_they_agree_on": 4, "shifts_whose_sign_they_disagree_on": 0, "their_mean_span": "0.12 eV, or 3% of the shifts' mean size"}, "clean_face's_top_atoms'_binding_energies_in_r²SCAN_eV": ["Cu bonded to 9 Cu, 0.0 Å deep: 932.48", "Cu bonded to 12 Cu, 2.0 Å deep: 932.77"], "structure": {"about": "In Å, with z along the outward normal. The atoms with lines are numbered, and the rest of the species and the slab's nearest atoms follow.", "cell_ang": [[10.07, 0.0, 0.0], [-5.035, 8.721, 0.0], [0.0, 0.0, 20.0]], "atoms": ["Sn1 0.00 0.00 0.00", "F2 -1.27 -1.25 -1.31", "F3 1.29 1.36 -0.94", "Cu4 2.52 -0.62 -2.96", "F -1.33 1.34 -0.93", "F 1.33 -1.24 -1.28", "Cu 1.25 1.59 -2.93", "Cu -1.32 1.59 -2.93", "Cu -2.61 -0.62 -2.97", "Cu -0.04 -0.63 -3.09", "Cu -1.31 -2.85 -2.98", "Cu 1.23 -2.84 -2.98", "Cu 4.99 -0.63 -3.00", "Cu 3.73 0.09 -5.00", "Cu 2.48 -2.08 -5.01", "Cu 3.76 -2.81 -3.01", "Cu 3.76 1.57 -3.01", "Cu 1.23 0.11 -5.00", "Cu 6.23 1.57 -3.00", "Cu -2.55 -4.97 -3.01", "Cu 2.47 -4.97 -3.00", "Cu 4.99 -4.95 -3.00", "Cu 6.24 -2.81 -3.01", "Cu 5.00 -2.08 -5.03", "Cu 2.47 2.27 -5.01"]}, "run_times": ["the ground state of a slab in VASP, in PBEsol and then RPBE and then r²SCAN (69 atoms): 1,320 s on 16 vCPUs (AMD EPYC).", "a core hole of a slab in VASP, in PBEsol and then RPBE and then r²SCAN, 4 runs (69 atoms): 1,400 to 2,645 s each on 16 vCPUs (AMD EPYC)."]}